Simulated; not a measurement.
{"material": "amorphous SiO₂/largely crystalline HfO₂ with an oxide layer of 75% V and 25% Ge", "family": "dipole layers between amorphous silica and largely crystalline hafnia", "design": {"dopant": "Ge", "codopant": "V", "share": 75}, "added_cations_1e14_per_cm2": {"Ge": 1.81, "V": 5.44}, "method": "Learned potentials made this structure. NEP89 quenched the two films, and PET-MAD relaxed them, and then, with every mass set to 25 u, melted the middle of the stack at 5000 K, held it at 3200 K for 4.5 ps, cooled it to 1400 K in 9 ps and then to 100 K, and relaxed it. r²SCAN at 500 eV (PAW, Γ point, dipole correction) then relaxed it for up to 12 steps, towards 0.12 eV/Å. Atoms tagged 0 stayed where the potentials put them, and those tagged 2 moved as one body. The undoped stacks' and crystalline oxides' values were calculated beforehand in the DFT code, with the same PAW files. A threshold shift is the vacuum step of a blank, which is the same stack with a layer of HfO₂, less this stack's.", "check_against_measurements": "This method missed its check: for six elements, differences between mean shifts were 0.32 V off, where 0.25 was allowed and predicting no change gives 0.44. That supports a large change's direction, and not its size. The other quantities are unchecked. No measured shift was compared for Ge. No measured shift was compared for V.", "limits": "There is no silicon channel, gate metal or fixed charge, and the layer was put at the interface by hand. The potentials have no explicit long-range electrostatics. PET-MAD's energies favour large dipoles more than r²SCAN's do, so it probably exaggerates differences between layers. The slab's free faces can set its gap. The melt's height is fixed by an assumed volume for each oxide, which the added thickness mostly repeats.", "note": "This is one small glass. Its step scatters from glass to glass by 0.6 to 1.2 V, depending on the layer, so only the mean of many is a prediction. A state's shares are as the DFT code divides it among the atoms, and another division would give other shares.", "zero_of_the_shifts": "The blank only adds HfO₂ to HfO₂, which should shift nothing, yet its vacuum step lies 0.26 ± 0.05 V from that of the stack with no layer, for an unknown cause. So the zero of these shifts is unsure by about that much, and those from the blank were mostly more negative than the measured ones.", "threshold_shift_of_all_cells_V": {"mean": -0.283, "standard_error": 0.065, "cells": 126, "mean_from_the_stack_with_no_layer": -0.012}, "r2SCAN": {"vacuum_step_hafnia_less_silica_eV": -2.25, "slab_gap_eV": 2.224, "highest_filled_state_shares": {"Si": 0.0, "O": 0.95, "Hf": 0.02, "V": 0.01, "Ge": 0.01}, "lowest_empty_state_shares": {"Si": 0.0, "O": 0.26, "Hf": 0.04, "V": 0.69, "Ge": 0.02}, "threshold_shift_V": 0.71, "largest_force_left_eV_per_angstrom": 0.096, "dopants": {"Ge": {"effective_coordination_number": 4.63, "oxygen_bond_angstrom": 1.813, "share_of_its_oxygens_on_Si": 0.12, "share_of_its_oxygens_on_Hf": 0.38}, "V": {"effective_coordination_number": 3.72, "oxygen_bond_angstrom": 1.704, "share_of_its_oxygens_on_Si": 0.22, "share_of_its_oxygens_on_Hf": 0.52}}, "Si_O_Si_bridges": 45, "oxygens_on_one_Si": 6, "O_O_bonds": 0}, "structure_from_the_learned_potentials": {"cell_angstrom": [10.5, 10.5, 30.0], "elements": "Si O Si O O O O Si Si Si O Si Si O O O O O Si O O O Si Si O O Si O O Si Si O Si O O O O O Si O O Si O O O O O Si Si O O O O Si Si O O O O O O Si Si O O O O Si O Si O O O Hf Hf O Hf Hf O Hf Hf O O O O O O O O O Hf Hf Hf O O O O O O O Hf Hf Hf Hf O O O O Hf O O O Hf O O Hf O O O O O Hf O O O O O Hf O O O O Hf O Hf Hf Hf Hf O O O O O Hf O O O V O O V O O V O O V V O O O Ge O V O O O O Ge O O", "tags": "111110010000110110011101010101100001001110000101001011000001110010111011222111211211211111222111121211121212111112122212112122121112111112111221111111111111111111111111111", "positions_angstrom": [[6.264, 7.029, 9.468], [9.437, 10.146, 12.641], [4.22, 3.383, 11.441], [2.902, 0.202, 12.44], [7.1, 0.477, 9.664], [4.228, 0.771, 6.007], [3.615, 0.023, 8.362], [0.4, 5.259, 9.693], [8.544, 1.323, 6.123], [1.654, 8.799, 6.627], [7.317, 7.693, 6.104], [6.32, 3.353, 6.159], [7.554, 6.241, 12.281], [7.502, 3.447, 9.777], [10.498, 6.438, 8.548], [6.839, 6.507, 10.858], [9.702, 4.515, 10.448], [3.289, 8.769, 6.458], [4.272, 9.977, 6.976], [6.28, 8.617, 9.356], [0.598, 1.489, 12.119], [7.9, 7.804, 15.666], [1.027, 1.058, 5.838], [6.046, 3.22, 9.152], [3.034, 5.487, 8.024], [5.097, 2.564, 10.31], [7.544, 6.204, 6.747], [8.925, 9.966, 19.097], [8.376, 9.32, 7.987], [3.792, 9.414, 12.048], [8.451, 3.692, 11.058], [3.107, 3.1, 7.133], [0.102, 6.146, 6.968], [7.594, 2.522, 5.574], [7.888, 10.376, 5.707], [8.713, 2.232, 11.731], [9.104, 5.886, 6.44], [1.35, 9.315, 8.169], [2.076, 1.279, 11.564], [9.631, 0.378, 10.075], [1.31, 6.048, 10.772], [2.081, 4.222, 7.668], [1.308, 1.248, 7.444], [0.946, 4.78, 6.661], [2.177, 1.953, 5.06], [2.8, 2.683, 11.656], [8.712, 1.345, 7.767], [6.468, 9.724, 10.476], [7.343, 9.203, 6.707], [6.665, 4.953, 6.166], [1.708, 3.269, 16.116], [1.139, 9.95, 5.58], [5.142, 9.968, 11.348], [4.074, 5.435, 9.284], [8.544, 0.18, 8.891], [5.803, 9.532, 7.099], [6.145, 2.661, 7.637], [0.892, 7.412, 6.319], [7.179, 6.339, 8.326], [7.857, 4.642, 12.215], [1.251, 3.997, 9.052], [9.673, 0.932, 11.646], [2.012, 0.276, 8.555], [4.918, 3.121, 5.322], [3.798, 4.816, 10.768], [10.025, 1.533, 5.478], [1.88, 0.799, 10.036], [9.086, 8.709, 11.921], [5.346, 4.611, 8.778], [3.613, 2.255, 5.833], [4.646, 6.912, 9.405], [7.625, 9.104, 11.389], [1.954, 9.764, 23.091], [8.96, 8.093, 24.221], [0.221, 5.656, 22.613], [9.16, 3.138, 16.201], [8.941, 2.759, 21.983], [5.668, 1.03, 16.637], [8.969, 4.666, 23.118], [0.401, 5.05, 19.195], [5.457, 8.045, 20.451], [7.211, 6.848, 24.349], [7.224, 6.469, 20.714], [7.234, 1.241, 21.85], [5.458, 1.7, 23.796], [1.735, 5.478, 14.597], [3.978, 1.256, 17.945], [3.671, 6.354, 20.673], [1.844, 6.592, 18.87], [5.484, 4.386, 18.927], [3.701, 0.365, 23.628], [7.202, 0.364, 23.64], [5.457, 8.101, 24.215], [3.608, 9.004, 20.761], [3.71, 3.729, 21.541], [8.969, 4.62, 19.052], [1.982, 1.473, 19.817], [3.712, 9.287, 24.931], [8.967, 1.739, 20.211], [8.961, 1.696, 23.811], [7.139, 5.516, 18.884], [0.078, 0.542, 19.902], [7.177, 0.526, 19.87], [3.721, 5.659, 22.611], [1.74, 0.398, 16.527], [1.96, 1.7, 23.793], [7.26, 9.118, 20.909], [1.949, 7.194, 22.414], [3.855, 5.482, 18.749], [3.611, 1.214, 21.81], [6.748, 9.962, 17.162], [0.098, 6.436, 20.671], [3.876, 0.435, 19.881], [5.471, 4.673, 23.108], [2.059, 9.475, 18.762], [0.2, 0.362, 23.638], [5.451, 7.193, 22.409], [3.71, 6.846, 24.352], [0.069, 1.736, 18.13], [0.206, 9.282, 24.94], [2.122, 3.96, 18.793], [2.137, 2.14, 17.692], [7.2, 9.286, 24.94], [2.762, 8.334, 16.07], [1.97, 4.67, 23.11], [0.211, 6.842, 24.358], [7.226, 3.764, 21.535], [7.226, 5.657, 22.611], [0.305, 1.285, 21.832], [8.625, 5.462, 14.676], [8.376, 7.449, 18.613], [5.459, 9.766, 23.079], [8.424, 8.924, 17.122], [4.733, 10.14, 15.485], [1.999, 2.742, 21.993], [8.896, 8.075, 20.446], [5.479, 2.76, 21.979], [1.956, 8.096, 24.22], [9.044, 0.428, 16.333], [0.082, 8.772, 16.95], [0.244, 9.085, 20.672], [8.963, 7.19, 22.413], [8.954, 9.76, 23.094], [1.932, 7.876, 20.393], [4.108, 8.54, 13.389], [0.136, 5.364, 17.011], [1.283, 7.66, 13.014], [1.352, 7.685, 11.444], [5.506, 9.838, 19.4], [4.98, 3.378, 12.879], [8.991, 1.787, 17.231], [4.308, 2.655, 15.696], [5.469, 1.735, 20.175], [5.457, 3.242, 14.631], [3.318, 5.498, 16.805], [7.545, 5.491, 16.91], [4.267, 8.556, 15.134], [1.657, 9.318, 17.053], [2.885, 8.512, 11.043], [8.874, 7.205, 12.483], [6.62, 2.036, 15.108], [7.009, 6.348, 15.121], [5.384, 6.947, 18.778], [1.819, 4.997, 16.09], [7.387, 1.758, 17.987], [0.294, 3.834, 21.275], [6.523, 6.633, 13.439], [5.341, 7.409, 15.639], [9.085, 4.906, 16.223], [5.909, 4.774, 15.136], [10.373, 8.486, 10.906]]}, "structure_after_r2SCAN": {"cell_angstrom": [10.5, 10.5, 30.0], "elements": "Si O Si O O O O Si Si Si O Si Si O O O O O Si O O O Si Si O O Si O O Si Si O Si O O O O O Si O O Si O O O O O Si Si O O O O Si Si O O O O O O Si Si O O O O Si O Si O O O Hf Hf O Hf Hf O Hf Hf O O O O O O O O O Hf Hf Hf O O O O O O O Hf Hf Hf Hf O O O O Hf O O O Hf O O Hf O O O O O Hf O O O O O Hf O O O O Hf O Hf Hf Hf Hf O O O O O Hf O O O V O O V O O V O O V V O O O Ge O V O O O O Ge O O", "tags": "111110010000110110011101010101100001001110000101001011000001110010111011222111211211211111222111121211121212111112122212112122121112111112111221111111111111111111111111111", "positions_angstrom": [[6.287, 7.032, 9.472], [9.416, 10.172, 12.645], [4.157, 3.425, 11.386], [2.819, 0.249, 12.417], [7.091, 0.478, 9.668], [4.228, 0.771, 6.007], [3.615, 0.023, 8.362], [0.364, 5.25, 9.693], [8.544, 1.323, 6.123], [1.654, 8.799, 6.627], [7.317, 7.693, 6.104], [6.32, 3.353, 6.159], [7.476, 6.254, 12.323], [7.425, 3.465, 9.828], [10.498, 6.438, 8.548], [6.868, 6.488, 10.849], [9.654, 4.495, 10.42], [3.289, 8.769, 6.458], [4.272, 9.977, 6.976], [6.371, 8.613, 9.385], [0.54, 1.548, 12.099], [7.559, 7.978, 15.619], [1.027, 1.058, 5.838], [6.004, 3.229, 9.142], [3.034, 5.487, 8.024], [5.002, 2.577, 10.261], [7.544, 6.204, 6.747], [8.533, 10.222, 19.092], [8.376, 9.32, 7.987], [3.632, 9.444, 11.932], [8.403, 3.714, 11.082], [3.107, 3.1, 7.133], [0.102, 6.146, 6.968], [7.594, 2.522, 5.574], [7.888, 10.376, 5.707], [8.646, 2.244, 11.746], [9.104, 5.886, 6.44], [1.35, 9.315, 8.169], [2.013, 1.342, 11.542], [9.61, 0.396, 10.089], [1.205, 6.059, 10.82], [2.081, 4.222, 7.668], [1.308, 1.248, 7.444], [0.946, 4.78, 6.661], [2.177, 1.953, 5.06], [2.744, 2.741, 11.664], [8.712, 1.345, 7.767], [6.405, 9.753, 10.483], [7.343, 9.203, 6.707], [6.665, 4.953, 6.166], [1.409, 3.453, 16.102], [1.139, 9.95, 5.58], [4.988, 9.957, 11.223], [4.078, 5.476, 9.264], [8.544, 0.18, 8.891], [5.803, 9.532, 7.099], [6.145, 2.661, 7.637], [0.892, 7.412, 6.319], [7.179, 6.339, 8.326], [7.851, 4.668, 12.262], [1.25, 4.012, 9.06], [9.622, 0.962, 11.649], [2.012, 0.276, 8.555], [4.918, 3.121, 5.322], [3.762, 4.867, 10.74], [10.025, 1.533, 5.478], [1.857, 0.848, 10.018], [8.939, 8.755, 11.97], [5.338, 4.635, 8.766], [3.613, 2.255, 5.833], [4.664, 6.948, 9.405], [7.448, 9.214, 11.573], [1.565, 10.079, 23.088], [8.571, 8.407, 24.219], [-0.168, 5.971, 22.61], [8.778, 3.319, 16.201], [8.541, 3.059, 21.98], [5.272, 1.119, 16.553], [8.58, 4.981, 23.116], [0.037, 5.241, 19.235], [5.079, 8.311, 20.426], [6.821, 7.162, 24.347], [6.836, 6.761, 20.713], [6.841, 1.552, 21.856], [5.069, 2.015, 23.793], [1.373, 5.683, 14.671], [3.617, 1.461, 17.897], [3.303, 6.654, 20.678], [1.483, 6.741, 18.895], [5.134, 4.621, 18.996], [3.312, 0.68, 23.626], [6.813, 0.679, 23.637], [5.068, 8.416, 24.212], [3.239, 9.286, 20.789], [3.318, 4.04, 21.541], [8.586, 4.868, 19.121], [1.589, 1.553, 19.71], [3.323, 9.602, 24.929], [8.56, 2.022, 20.222], [8.571, 2.011, 23.809], [6.776, 5.758, 18.896], [-0.348, 0.821, 19.906], [6.789, 0.785, 19.874], [3.332, 5.974, 22.609], [1.36, 0.548, 16.542], [1.57, 2.015, 23.791], [6.886, 9.397, 20.912], [1.56, 7.508, 22.412], [3.5, 5.692, 18.78], [3.194, 1.53, 21.801], [6.372, 10.098, 17.115], [-0.287, 6.715, 20.666], [3.51, 0.681, 19.869], [5.082, 4.988, 23.106], [1.862, 9.481, 18.646], [-0.19, 0.677, 23.636], [5.062, 7.508, 22.406], [3.321, 7.16, 24.35], [-0.348, 1.956, 18.114], [-0.183, 9.597, 24.937], [1.733, 4.114, 18.812], [1.748, 2.29, 17.657], [6.811, 9.6, 24.937], [2.399, 8.478, 15.916], [1.58, 4.985, 23.107], [-0.178, 7.156, 24.356], [6.829, 4.068, 21.549], [6.836, 5.972, 22.608], [-0.069, 1.596, 21.826], [8.331, 5.641, 14.703], [7.981, 7.699, 18.607], [5.07, 10.08, 23.077], [8.068, 9.108, 17.065], [4.395, 10.221, 15.376], [1.614, 3.062, 22.036], [8.525, 8.353, 20.418], [5.088, 3.056, 21.966], [1.567, 8.411, 24.217], [8.701, 0.588, 16.296], [-0.261, 8.899, 16.982], [-0.097, 9.363, 20.609], [8.574, 7.504, 22.411], [8.565, 10.075, 23.091], [1.574, 8.12, 20.346], [3.913, 8.554, 13.284], [-0.213, 5.504, 17.062], [1.108, 7.779, 12.94], [1.155, 7.734, 11.371], [5.138, 10.091, 19.368], [4.961, 3.447, 12.805], [8.591, 1.947, 17.196], [4.005, 2.737, 15.511], [5.078, 1.988, 20.185], [5.246, 3.34, 14.577], [3.0, 5.684, 16.838], [7.21, 5.685, 16.934], [3.94, 8.63, 15.025], [1.326, 9.434, 16.986], [2.669, 8.591, 10.934], [8.736, 7.279, 12.597], [6.363, 2.124, 15.149], [6.687, 6.501, 15.08], [4.986, 7.186, 18.771], [1.484, 5.181, 16.152], [7.01, 1.918, 17.972], [-0.081, 4.126, 21.283], [6.314, 6.654, 13.362], [5.021, 7.494, 15.569], [8.742, 5.086, 16.254], [5.651, 4.872, 15.143], [10.125, 8.448, 10.85]]}, "run_times": ["melt and quench of 2 cells with the learned potential PET-MAD, 64 runs (171 atoms): 2,425 to 5,981 s each on 4 vCPUs (AMD EPYC, Intel Xeon).", "r²SCAN relaxation, 128 runs (171 atoms): 120 to 1,253 s each on 16 vCPUs (AMD EPYC, Intel Xeon).", "HSE06 single point, 4 runs (171 atoms): 640 to 1,909 s each on 16 vCPUs (AMD EPYC, Intel Xeon)."]}